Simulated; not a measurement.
{"material": "Mo₀.₂₅W₀.₇₅Te₂ on HfS₂", "family": "stacked monolayers of transition-metal dichalcogenides", "design": {"first": "HfS2", "second": "Mo0.25W0.75Te2"}, "what": "The band offsets of one monolayer on another. The barrier for an electron is the second sheet's conduction edge less the first's, and for a hole the first's valence edge less the second's. Where a sheet's two faces are of different elements, the one named last faces the other sheet. A polar sheet's free structure may be given either way up. No sheet's stability was tested. Structures are Cartesian, in Å.", "method": "Each free sheet is relaxed in r²SCAN+rVV10 within its structure type, after a rough relaxation in PBEsol. Its band edges against the vacuum are HSE06's, with r²SCAN's shift by spin–orbit coupling. A slightly strained common cell, relaxed in r²SCAN+rVV10, adds the dipole that joining makes. It stands for a twisted or incommensurate stack, on which the spacing and binding depend. The sheets' mixing of states and screening of each other are left out, as are excitons, and an alloy is one ordered cell. All is in VASP, without spin polarisation.", "check_against_measurements": {"summary": "Five measured barriers for electrons, all between dichalcogenides of Mo, W or Pt, were missed by 0.07 eV on average, and the difference between two that share a sheet by 0.13 eV, against 0.29 for predicting no change. Three are differences of excitons' energies that neglect their binding, so are probably too small (Baranowski 2017, Catanzaro 2023, Zhao 2024), one is converted from a valence offset (Li 2021, with Goryca 2019's gaps), and the only one from tunnelling spectra was missed by 0.26 eV (Zhang 2025). No polar sheet, no sheet of Zr, Hf or Pd, and no gap or binding energy was checked.", "properties": {"barrier for electrons": {"bar": "missed, with only five measured junctions and four independent changes, where it asks for six of each (their error in a change was 0.13 eV, against 0.29 for predicting none)", "least_change_taken_as_resolved": "0.3 eV"}}, "failed": {"barrier for holes": "an error in a change of 1.12 eV, against a bar of 0.35 and 1.07 for predicting no change, mostly through three doubtful measurements among nine"}}, "warnings": ["The telluride alloy is in its prismatic form. Grown crystals with over about 8% of W are distorted semimetals instead (Rhodes et al., arXiv:1610.02480)."], "caution": "Some of these results are doubtful; see the notes after them.", "first": {"name": "HfS2", "formula": "HfS2", "structure_type": "octahedra, like CdI₂", "edges_against_the_facing_vacuum_eV": {"r2SCAN": {"valence": -6.692, "conduction": -5.065}, "HSE06": {"valence": -6.999, "conduction": -4.911}, "HSE06_with_spin_orbit_shift": {"valence": -6.925, "conduction": -4.918}}, "edges_in_this_cell's_zone": ["Γ", "M"], "gap_eV": 2.007, "least_direct_gap_eV": 2.883, "vacuum_rise_from_far_to_facing_side_eV": 0.0, "before_relaxing": {"symbols": ["S", "Hf", "S"], "cell": [[3.6465, 0.0, 0.0], [-1.82325, 3.157962, 0.0], [0.0, 0.0, 16.877623]], "positions": [[-0.0, 2.105308, 7.0], [0.0, 0.0, 8.438812], [1.82325, 1.052654, 9.877623]]}, "relaxed": {"symbols": ["S", "Hf", "S"], "cell": [[3.628752, 0.0, 0.0], [-1.814376, 3.142591, 0.0], [0.0, 0.0, 16.875097]], "positions": [[-0.0, 2.095061, 7.0], [-0.0, 0.0, 8.437548], [1.814376, 1.04753, 9.875097]]}}, "second": {"name": "Mo0.25W0.75Te2", "formula": "MoW3Te8", "structure_type": "trigonal prisms, with the metals ordered in a 2×2 cell", "edges_against_the_facing_vacuum_eV": {"r2SCAN": {"valence": -4.885, "conduction": -3.723}, "HSE06": {"valence": -5.062, "conduction": -3.582}, "HSE06_with_spin_orbit_shift": {"valence": -4.825, "conduction": -3.601}}, "edges_in_this_cell's_zone": ["K", "K"], "gap_eV": 1.223, "least_direct_gap_eV": 1.223, "vacuum_rise_from_far_to_facing_side_eV": -0.0, "before_relaxing": {"symbols": ["Te", "Mo", "Te", "Te", "W", "Te", "Te", "W", "Te", "Te", "W", "Te"], "cell": [[7.1788, 0.0, 0.0], [-3.5894, 6.217023, 0.0], [0.0, 0.0, 17.58497]], "positions": [[0.0, 2.072341, 7.0], [0.0, 0.0, 8.792485], [0.0, 2.072341, 10.58497], [-1.7947, 5.180853, 7.0], [-1.7947, 3.108512, 8.792485], [-1.7947, 5.180853, 10.58497], [3.5894, 2.072341, 7.0], [3.5894, 0.0, 8.792485], [3.5894, 2.072341, 10.58497], [1.7947, 5.180853, 7.0], [1.7947, 3.108512, 8.792485], [1.7947, 5.180853, 10.58497]]}, "relaxed": {"symbols": ["Te", "Mo", "Te", "Te", "W", "Te", "Te", "W", "Te", "Te", "W", "Te"], "cell": [[7.085691, 0.0, 0.0], [-3.542846, 6.136389, 0.0], [0.0, 0.0, 17.596653]], "positions": [[-0.0, 2.044153, 7.0], [-0.0, 0.0, 8.798326], [-0.0, 2.044153, 10.596653], [-1.772557, 5.114312, 7.0], [-1.767593, 3.070406, 8.798326], [-1.772557, 5.114312, 10.596653], [3.542846, 2.045463, 7.002985], [-0.0, 6.131966, 8.798326], [3.542846, 2.045463, 10.593668], [1.772557, 5.114312, 7.0], [1.767593, 3.070406, 8.798326], [1.772557, 5.114312, 10.596653]]}}, "alignment": "type II or III, which this method doesn't settle. In the free sheets the conduction edge of HfS₂ is 0.09 eV below the valence edge of Mo₀.₂₅W₀.₇₅Te₂, and with the dipole it is 0.07 eV above", "barriers_from_first_into_second_eV": {"electron": 1.15, "hole": -1.934}, "stack": {"principal_strains": [[-0.0029, -0.0029], [0.0029, 0.0029]], "spacing_A": 3.595, "rigid_binding_meV_per_A2": 15.79, "rise_of_second_sheet_by_the_dipole_eV": -0.166, "before_relaxing": {"symbols": ["S", "Hf", "S", "S", "Hf", "S", "S", "Hf", "S", "S", "Hf", "S", "S", "Hf", "S", "S", "Hf", "S", "S", "Hf", "S", "S", "Hf", "S", "S", "Hf", "S", "S", "Hf", "S", "S", "Hf", "S", "S", "Hf", "S", "S", "Hf", "S", "S", "Hf", "S", "S", "Hf", "S", "S", "Hf", "S", "S", "Hf", "S", "S", "Hf", "S", "S", "Hf", "S", "S", "Hf", "S", "S", "Hf", "S", "S", "Hf", "S", "S", "Hf", "S", "S", "Hf", "S", "S", "Hf", "S", "S", "Hf", "S", "S", "Hf", "S", "Te", "Mo", "Te", "Te", "W", "Te", "Te", "W", "Te", "Te", "W", "Te", "Te", "Mo", "Te", "Te", "W", "Te", "Te", "W", "Te", "Te", "W", "Te", "Te", "Mo", "Te", "Te", "W", "Te", "Te", "W", "Te", "Te", "W", "Te", "Te", "Mo", "Te", "Te", "W", "Te", "Te", "W", "Te", "Te", "W", "Te", "Te", "Mo", "Te", "Te", "W", "Te", "Te", "W", "Te", "Te", "W", "Te", "Te", "Mo", "Te", "Te", "W", "Te", "Te", "W", "Te", "Te", "W", "Te", "Te", "Mo", "Te", "Te", "W", "Te", "Te", "W", "Te", "Te", "W", "Te"], "cell": [[18.80134, 0.0, 0.0], [-9.400669, 16.282439, 0.0], [0.0, 0.0, 23.96375]], "positions": [[-4.178074, 14.473279, 7.0], [-6.267113, 14.473279, 8.437548], [-5.222594, 12.664119, 9.875097], [-4.178075, 10.854959, 7.0], [-6.267113, 10.854959, 8.437548], [-5.222594, 9.045799, 9.875097], [-1.044518, 12.664119, 7.0], [-3.133556, 12.664119, 8.437548], [-2.089038, 10.854959, 9.875097], [2.089039, 14.473279, 7.0], [1e-06, 14.473279, 8.437548], [1.044519, 12.664119, 9.875097], [-1.044518, 9.045799, 7.0], [-3.133556, 9.045799, 8.437548], [-2.089038, 7.236639, 9.875097], [2.089039, 10.854959, 7.0], [1e-06, 10.854959, 8.437548], [1.044519, 9.045799, 9.875097], [5.222596, 12.664119, 7.0], [3.133557, 12.664119, 8.437548], [4.178076, 10.854959, 9.875097], [8.356152, 14.473279, 7.0], [6.267114, 14.473279, 8.437548], [7.311633, 12.664119, 9.875097], [-1.044518, 5.42748, 7.0], [-3.133556, 5.42748, 8.437548], [-2.089038, 3.61832, 9.875097], [2.089039, 7.236639, 7.0], [0.0, 7.236639, 8.437548], [1.044519, 5.42748, 9.875097], [5.222595, 9.045799, 7.0], [3.133557, 9.045799, 8.437548], [4.178076, 7.236639, 9.875097], [8.356152, 10.854959, 7.0], [6.267114, 10.854959, 8.437548], [7.311632, 9.045799, 9.875097], [-7.311631, 12.664119, 7.0], [9.400671, 12.664119, 8.437548], [10.445189, 10.854959, 9.875097], [2.089038, 3.61832, 7.0], [0.0, 3.61832, 8.437548], [1.044519, 1.80916, 9.875097], [5.222595, 5.42748, 7.0], [3.133557, 5.42748, 8.437548], [4.178075, 3.61832, 9.875097], [8.356152, 7.236639, 7.0], [6.267114, 7.236639, 8.437548], [7.311632, 5.42748, 9.875097], [11.489709, 9.045799, 7.0], [9.400671, 9.045799, 8.437548], [10.445189, 7.236639, 9.875097], [2.089038, 0.0, 7.0], [0.0, 0.0, 8.437548], [-8.356151, 14.473279, 9.875097], [5.222595, 1.80916, 7.0], [3.133557, 1.80916, 8.437548], [4.178075, -0.0, 9.875097], [8.356152, 3.61832, 7.0], [6.267114, 3.61832, 8.437548], [7.311632, 1.80916, 9.875097], [11.489709, 5.42748, 7.0], [9.40067, 5.42748, 8.437548], [10.445189, 3.61832, 9.875097], [-4.178075, 7.236639, 7.0], [12.534227, 7.236639, 8.437548], [13.578746, 5.42748, 9.875097], [8.356152, 0.0, 7.0], [6.267113, 0.0, 8.437548], [-2.089037, 14.473279, 9.875097], [11.489708, 1.80916, 7.0], [9.40067, 1.80916, 8.437548], [10.445189, -0.0, 9.875097], [14.623265, 3.61832, 7.0], [12.534227, 3.61832, 8.437548], [13.578745, 1.80916, 9.875097], [14.623265, 0.0, 7.0], [12.534227, 0.0, 8.437548], [4.178076, 14.473279, 9.875097], [-1.044518, 1.80916, 7.0], [15.667784, 1.80916, 8.437548], [16.712302, -0.0, 9.875097], [10.383437, 2.108634, 16.96375], [12.396576, 2.496063, 15.165424], [10.383437, 2.108634, 13.367097], [-1.704858, 16.063521, 16.96375], [9.707766, 0.173353, 15.165424], [-1.704858, 16.063521, 13.367097], [9.71067, 5.59748, 16.960765], [6.357644, 1.33387, 15.165424], [9.71067, 5.59748, 13.370082], [7.023905, 3.27241, 16.96375], [9.037742, 3.654903, 15.165424], [7.023905, 3.27241, 13.367097], [9.040484, 9.086822, 16.96375], [11.053623, 9.474251, 15.165424], [9.040484, 9.086822, 13.367097], [6.352859, 6.75927, 16.96375], [8.364814, 7.151541, 15.165424], [6.352859, 6.75927, 13.367097], [8.367718, 12.575668, 16.960765], [5.014691, 8.312058, 15.165424], [8.367718, 12.575668, 13.370082], [5.680952, 10.250598, 16.96375], [7.694789, 10.633092, 15.165424], [5.680952, 10.250598, 13.367097], [3.668673, 4.434697, 16.96375], [5.681812, 4.822125, 15.165424], [3.668673, 4.434697, 13.367097], [0.981047, 2.107145, 16.96375], [2.993002, 2.499415, 15.165424], [0.981047, 2.107145, 13.367097], [2.995906, 7.923543, 16.960765], [-0.35712, 3.659933, 15.165424], [2.995906, 7.923543, 13.370082], [0.309141, 5.598473, 16.96375], [2.322977, 5.980966, 15.165424], [0.309141, 5.598473, 13.367097], [7.697532, 16.06501, 16.96375], [0.31, 0.17, 15.165424], [7.697532, 16.06501, 13.367097], [5.009906, 13.737458, 16.96375], [7.021861, 14.129729, 15.165424], [5.009906, 13.737458, 13.367097], [16.425435, 3.271418, 16.960765], [3.671739, 15.290246, 15.165424], [16.425435, 3.271418, 13.370082], [13.738669, 0.946348, 16.96375], [15.752506, 1.328841, 15.165424], [13.738669, 0.946348, 13.367097], [2.32572, 11.412885, 16.96375], [4.338859, 11.800313, 15.165424], [2.32572, 11.412885, 13.367097], [-0.361906, 9.085333, 16.96375], [1.65005, 9.477604, 15.165424], [-0.361906, 9.085333, 13.367097], [1.652954, 14.901731, 16.960765], [-1.700073, 10.638121, 15.165424], [1.652954, 14.901731, 13.370082], [-1.033812, 12.576661, 16.96375], [0.980025, 12.959154, 15.165424], [-1.033812, 12.576661, 13.367097], [-3.046092, 6.760759, 16.96375], [-1.032952, 7.148188, 15.165424], [-3.046092, 6.760759, 13.367097], [13.067623, 4.433208, 16.96375], [15.079578, 4.825478, 15.165424], [13.067623, 4.433208, 13.367097], [-3.718858, 10.249606, 16.960765], [11.729456, 5.985996, 15.165424], [-3.718858, 10.249606, 13.370082], [12.395717, 7.924536, 16.96375], [14.409553, 8.307029, 15.165424], [12.395717, 7.924536, 13.367097], [-4.389044, 13.738948, 16.96375], [-2.375905, 14.126376, 15.165424], [-4.389044, 13.738948, 13.367097], [11.72467, 11.411396, 16.96375], [-5.064715, 11.803666, 15.165424], [11.72467, 11.411396, 13.367097], [4.338859, 0.945355, 16.960765], [10.386503, 12.964184, 15.165424], [4.338859, 0.945355, 13.370082], [-7.748576, 14.902724, 16.96375], [-5.734739, 15.285217, 15.165424], [-7.748576, 14.902724, 13.367097]]}, "relaxed": {"symbols": ["S", "Hf", "S", "S", "Hf", "S", "S", "Hf", "S", "S", "Hf", "S", "S", "Hf", "S", "S", "Hf", "S", "S", "Hf", "S", "S", "Hf", "S", "S", "Hf", "S", "S", "Hf", "S", "S", "Hf", "S", "S", "Hf", "S", "S", "Hf", "S", "S", "Hf", "S", "S", "Hf", "S", "S", "Hf", "S", "S", "Hf", "S", "S", "Hf", "S", "S", "Hf", "S", "S", "Hf", "S", "S", "Hf", "S", "S", "Hf", "S", "S", "Hf", "S", "S", "Hf", "S", "S", "Hf", "S", "S", "Hf", "S", "S", "Hf", "S", "Te", "Mo", "Te", "Te", "W", "Te", "Te", "W", "Te", "Te", "W", "Te", "Te", "Mo", "Te", "Te", "W", "Te", "Te", "W", "Te", "Te", "W", "Te", "Te", "Mo", "Te", "Te", "W", "Te", "Te", "W", "Te", "Te", "W", "Te", "Te", "Mo", "Te", "Te", "W", "Te", "Te", "W", "Te", "Te", "W", "Te", "Te", "Mo", "Te", "Te", "W", "Te", "Te", "W", "Te", "Te", "W", "Te", "Te", "Mo", "Te", "Te", "W", "Te", "Te", "W", "Te", "Te", "W", "Te", "Te", "Mo", "Te", "Te", "W", "Te", "Te", "W", "Te", "Te", "W", "Te"], "cell": [[18.80134, 0.0, 0.0], [-9.400669, 16.282439, 0.0], [0.0, 0.0, 24.071125]], "positions": [[-4.177604, 14.472422, 7.001649], [-6.267767, 14.474022, 8.441768], [-5.223796, 12.660764, 9.88675], [-4.177006, 10.854196, 7.000535], [12.534361, 10.855687, 8.441664], [13.57997, 9.045634, 9.88682], [-1.04416, 12.663156, 7.001319], [-3.133554, 12.664284, 8.442644], [-2.087285, 10.85446, 9.890478], [2.08751, 14.473317, 7.000428], [0.000326, 14.47319, 8.442722], [1.043692, 12.66521, 9.890809], [-1.043032, 9.047138, 7.001143], [-3.133184, 9.045642, 8.442234], [-2.085947, 7.238416, 9.884498], [2.08828, 10.8558, 7.001295], [-4.7e-05, 10.854708, 8.442996], [1.047306, 9.046688, 9.888644], [5.221975, 12.664071, 7.001642], [3.133535, 12.664349, 8.442451], [4.177539, 10.855725, 9.887928], [8.355788, 14.473099, 7.000739], [6.267581, 14.474251, 8.441578], [7.308837, 12.665257, 9.883606], [-1.044014, 5.428341, 7.001213], [-3.132955, 5.427106, 8.441593], [16.714358, 3.619592, 9.878377], [2.090157, 7.238051, 7.000294], [-9.5e-05, 7.235972, 8.442003], [1.048884, 5.427224, 9.881244], [5.222837, 9.046238, 7.000276], [3.132927, 9.045436, 8.442044], [4.18023, 7.236303, 9.885446], [8.355561, 10.854613, 7.001837], [6.266767, 10.855294, 8.441758], [7.310843, 9.045474, 9.887928], [-7.312051, 12.663695, 7.000464], [9.400702, 12.665447, 8.441432], [10.444302, 10.85388, 9.886262], [2.089652, 3.617477, 7.000044], [1.8e-05, 3.617645, 8.441291], [1.044473, 1.806651, 9.878131], [5.223801, 5.427945, 7.000525], [3.132741, 5.426726, 8.441241], [4.179382, 3.616396, 9.883052], [8.356747, 7.236053, 7.001653], [6.266649, 7.23635, 8.441499], [7.312784, 5.426811, 9.888648], [11.490022, 9.044926, 7.000732], [9.400826, 9.046144, 8.441505], [10.445307, 7.236891, 9.889074], [2.088908, -0.001315, 7.000652], [-0.000128, 0.0006, 8.441648], [10.44227, 14.471654, 9.881602], [5.22324, 1.808022, 7.001536], [3.132584, 1.80908, 8.441462], [4.17671, -0.003782, 9.883107], [8.356359, 3.6189, 7.001507], [6.266698, 3.617924, 8.441681], [7.311566, 1.807384, 9.88752], [11.48874, 5.42778, 7.00145], [9.401041, 5.427124, 8.441702], [10.444496, 3.619937, 9.888136], [14.62401, 7.237266, 7.0], [12.53497, 7.236533, 8.441596], [13.580061, 5.430745, 9.884664], [8.355724, -0.000653, 7.000162], [6.267036, 4.6e-05, 8.442263], [-2.089386, 14.471682, 9.889611], [11.488149, 1.809723, 7.000419], [9.401173, 1.808829, 8.442003], [10.44324, 0.001393, 9.887326], [14.623098, 3.619372, 7.001304], [12.535217, 3.617903, 8.441592], [13.57721, 1.811788, 9.882272], [14.62296, 0.000483, 7.000128], [12.535148, 3.2e-05, 8.441748], [4.175022, 14.476454, 9.884915], [-1.044363, 1.808893, 7.000456], [15.668684, 1.808899, 8.441338], [16.710843, 0.001318, 9.87911], [10.383555, 2.108564, 17.070437], [12.396633, 2.494966, 15.2757], [10.383677, 2.106704, 13.477502], [-1.704996, 16.063243, 17.070438], [9.707592, 0.173195, 15.274917], [-1.703415, 16.064203, 13.476106], [9.710605, 5.597383, 17.06688], [6.359551, 1.334998, 15.275369], [9.710271, 5.596819, 13.480526], [7.023688, 3.272531, 17.070583], [9.03744, 3.654405, 15.275295], [7.024179, 3.273858, 13.477736], [9.040647, 9.086731, 17.07044], [11.053586, 9.474527, 15.274757], [9.041656, 9.08702, 13.477012], [6.352727, 6.759041, 17.070525], [8.364, 7.151925, 15.274576], [6.352296, 6.760504, 13.477234], [8.367772, 12.57547, 17.06717], [5.015025, 8.311876, 15.27493], [8.370628, 12.575301, 13.484343], [5.680742, 10.250598, 17.070563], [7.694478, 10.631908, 15.275566], [5.681698, 10.250334, 13.477215], [3.668841, 4.43479, 17.070752], [5.681926, 4.822895, 15.275221], [3.6672, 4.437631, 13.481698], [0.980909, 2.106916, 17.071125], [2.992451, 2.501079, 15.276937], [0.980889, 2.108896, 13.48656], [2.995851, 7.923499, 17.06696], [-0.357239, 3.660364, 15.277455], [2.993599, 7.924846, 13.481798], [0.308821, 5.59862, 17.070959], [2.321228, 5.981106, 15.276587], [0.305926, 5.599841, 13.483333], [7.69775, 16.064865, 17.070997], [0.310784, 0.170302, 15.27742], [7.699478, 16.063646, 13.485927], [5.009766, 13.737078, 17.070721], [7.021673, 14.128879, 15.276456], [5.011664, 13.734734, 13.479734], [16.425301, 3.271275, 17.067521], [3.67307, 15.288426, 15.275841], [16.42377, 3.269866, 13.489407], [13.738338, 0.946298, 17.070859], [15.751764, 1.327135, 15.277764], [13.739198, 0.942795, 13.482026], [2.325863, 11.412809, 17.070303], [4.33898, 11.799025, 15.275028], [2.325164, 11.412163, 13.475709], [-0.362112, 9.08511, 17.07047], [1.648061, 9.477955, 15.275079], [-0.364468, 9.085997, 13.476966], [1.652886, 14.901561, 17.066812], [-1.700153, 10.638672, 15.27474], [1.65384, 14.89948, 13.480112], [-1.034066, 12.576722, 17.070313], [0.979351, 12.957952, 15.275127], [-1.033461, 12.577135, 13.474626], [-3.046051, 6.760725, 17.070649], [-1.034756, 7.148617, 15.275934], [-3.048911, 6.760351, 13.480359], [13.067342, 4.432886, 17.070738], [15.077381, 4.825661, 15.276534], [13.066403, 4.430615, 13.4803], [-3.718918, 10.249513, 17.066802], [11.729623, 5.985847, 15.274986], [-3.719265, 10.250574, 13.479807], [12.395409, 7.924563, 17.070569], [-4.393625, 8.306953, 15.275679], [12.395422, 7.924177, 13.477315], [-4.388794, 13.738895, 17.070451], [-2.37516, 14.127105, 15.274723], [-4.3868, 13.741303, 13.477465], [11.724576, 11.411078, 17.070577], [-5.065289, 11.805079, 15.27511], [11.727035, 11.412582, 13.477952], [4.338894, 0.945348, 17.067195], [10.38832, 12.964541, 15.276131], [4.340169, 0.948438, 13.48484], [-7.748725, 14.902765, 17.070922], [-5.734061, 15.285776, 15.276614], [-7.745513, 14.90474, 13.483394]]}}, "notes_on_the_results": {"warnings": ["Whatever its alignment is said to be, the junction has next to no gap, by HSE06's or r²SCAN's edges or at the k-points of the strained stack. Electrons can then cross between the sheets, which the stack's coarse k-mesh counts badly, so the dipole, the barriers and the type of alignment are unreliable."]}, "run_times": ["r²SCAN+rVV10 relaxation of a free sheet in VASP, on 9×9 k-points (3 atoms): 265 s on 16 vCPUs (Intel Xeon).", "r²SCAN and HSE06 bands of a free sheet in VASP, on 18×18 k-points (3 atoms): 206 s on 16 vCPUs (Intel Xeon).", "r²SCAN bands of a free sheet with spin–orbit coupling in VASP, on 36×36 k-points (3 atoms): 525 s on 16 vCPUs (AMD EPYC).", "r²SCAN+rVV10 relaxation of a free sheet in VASP, on 5×5 k-points (12 atoms): 1,601 s on 16 vCPUs (AMD EPYC).", "r²SCAN and HSE06 bands of a free sheet in VASP, on 6×6 k-points (12 atoms): 385 s on 60 vCPUs (Intel Xeon).", "r²SCAN bands of a free sheet with spin–orbit coupling in VASP, on 6×6 k-points (12 atoms): 180 s on 60 vCPUs (Intel Xeon).", "r²SCAN+rVV10 search for the stack's spacing in VASP, on 2×2 k-points (165 atoms): 11,178 s on 60 vCPUs (Intel Xeon).", "r²SCAN+rVV10 relaxation of the stack in VASP, on 2×2 k-points (165 atoms): 6,177 s on 60 vCPUs (Intel Xeon).", "r²SCAN+rVV10 energy and dipole of the stack in VASP, on 2×2 k-points (165 atoms): 9,422 s on 60 vCPUs (AMD EPYC).", "r²SCAN+rVV10 energy and dipole of the stack's lower sheet in VASP, on 2×2 k-points (81 atoms): 2,303 s on 60 vCPUs (Intel Xeon).", "r²SCAN+rVV10 energy and dipole of the stack's upper sheet in VASP, on 2×2 k-points (84 atoms): 3,650 s on 60 vCPUs (AMD EPYC)."]}